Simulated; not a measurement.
{"step": "Sc(MeCp)* + H* → Sc* + MeCpH*", "abbreviations": {"MeCpH": "1-methylcyclopentadiene, C6H8", "MeCp": "methylcyclopentadienyl, C6H7"}, "face": "ScSi(010)", "about": "Part of a network of reactions for the thermal atomic layer deposition of ScSi on itself. The slab was cut from the crystal at rev-vdW-DF2's lattice (a = 3.975, b = 9.870, c = 3.658 Å), and is 7.6 Å thick, with its lowest 50% of atoms held and Sc and Si outermost. In rev-vdW-DF2 it had the lowest surface energy of 26 endings of 9 low-index faces that aren't polar, each in its smallest cell, at chemical potentials midway between those of the film's equilibria with its two neighbouring solids. In rev-vdW-DF2's tests of this slab with Cl, CO and an adatom, a finer k-mesh than the energies' moved an energy of adsorption by up to 0.01 eV (0.6%), a wider cell (where the site was the same) by 0.007 eV (0.3%), and more held layers by 0.02 eV (1.1%), where the percentages are of those energies' mean size. Its low work function can bring the program's warning of density in the vacuum, but 7.5 Å more vacuum moved the energies of HN(CH₃)₂, CH₃ and Br by at most 0.001 eV (0.1% of their binding).", "method": "Plane-wave PAW DFT in our DFT code. rev-vdW-DF2 made the structures and vibrations, from starts that learned potentials proposed, and r²SCAN+rVV10, optB88-vdW and RPBE are single points on those structures. optB88-vdW is close kin to rev-vdW-DF2, so their agreement shows little, and RPBE has no dispersion, so it binds large fragments too weakly. A star marks what is adsorbed. Each fragment is alone in its cell on a clean face, where a film that grows is crowded and rough. Energies are electronic, with no zero-point energy unless they say so. The slab is Sc32Si32, with its lowest 32 atoms held, in a cell of 1.16 nm² by 25 Å, with a dipole correction. Its k-mesh is 2×2 shifted for structures and 3×3 for energies, which are extrapolated from a Gaussian smearing of 0.2 eV. Each energy had a search for lower electronic states. rev-vdW-DF2's also tested for a magnet, and the other methods have spin only where it found one. Wavenumbers are with the slab held still, so by the reduced mass the stretch of a bond to one of its atoms is too low, by up to about half where that atom is much the lighter. Reactants and products are each at their lowest found, and apart, from runs that aren't among those timed here. Atoms count as bonded within 1.22 times the sum of their covalent radii plus 0.1 Å, and hollows of different stacking aren't told apart.", "search": "The learned potential PET-MAD began 32 scans, and refined the lowest, which it also tried at 24 other places. Another learned potential climbed from 32 copies of the lowest tops. DFT tried 3 of the lowest paths, and a lower one may exist. Moves between sites and conformers are taken to be faster than the step. One calculator jumped between all these structures, which is the likely cause of any warning on its trajectory's energy.", "known_errors": ["Against 15 barriers of small molecules on Ru, Rh, Ir and NiAl, derived from measurements (three are those of functionals that match molecular beams, one of them RPBE), the mean absolute error was 0.41 eV (46% of the mean size) in rev-vdW-DF2, 0.50 (55%) in r²SCAN+rVV10, 0.35 (39%) in optB88-vdW and 0.16 (18%) in RPBE. On average rev-vdW-DF2 put the 7 from the gas 0.56 eV (77%) too low, the 5 splittings on the surface 0.29 eV (31%) too low and the 3 recombinations 0.28 eV (22%) too high. In rev-vdW-DF2, 29 differences between them of over 0.2 eV (0.87 on average) were 58% off, and 86% had the right sign. So rev-vdW-DF2 missed our pass mark (0.2 eV and 25%, with differences under 50% off and 85% right in sign). RPBE met it. Trends between faces are barely tested. No measured case had a halogen, a precursor or a large ligand, or was on Mo or a silicide.", "In all 26 whole reactions that were checked against tabulated enthalpies (of metal halides, carbonyls and RuO₄), all four methods put the way from the gaseous precursor to the film too far uphill, by a mean 1.6 to 1.9 eV a molecule (47% to 57% of the mean size). Their spread doesn't show this error, and how it's shared among the steps is unknown.", "A random 162 steps were searched again on PET-MAD alone, about three times as hard and from another seed. In rev-vdW-DF2 its top was over 0.1 eV lower (about 14% of a typical barrier) in 24, and that much higher in 11. Only 10 of the lower ones were converged saddles that lead to the products, and those were at most 0.5 eV lower.", "As a test of the program alone, VASP made r²SCAN+rVV10 single points on the same structures for 1099 steps of smaller fragments without spin. Its barriers differed from our DFT code's by a mean 0.004 eV (0.6% of their mean size), and by at most 0.03."], "outcome": "The top is a saddle that was converged on DFT's forces, with a negative curvature along its mode. DFT relaxations from its two sides gave the structures before and after it. Those could stop at 0.05 eV/Å, so either may be a shelf and no true minimum. It's the highest point of a path of several stages, not all of which DFT followed.", "reaction_energy_eV": {"rev-vdW-DF2": 1.76, "r²SCAN+rVV10": 2.02, "optB88-vdW": 1.77, "RPBE": 2.02, "range": "0.26 eV, 14% of their mean size (0.26 eV without RPBE)", "signs": "agree"}, "in_rev-vdW-DF2": {"apart": {"Sc(MeCp)*": "Sc to 4 Sc and 1 Si; C to 1 Sc (×2); H to 1 Sc (×2)", "H*": "H to 2 Sc", "Sc*": "Sc to 4 Sc and 1 Si", "MeCpH*": "C to 1 Sc (×4); C to 2 Sc"}, "along_the_path": {"before": {"eV_against_the_top_on_the_structures_mesh": -1.06, "parting_Sc1–C7_Å": 2.6, "forming_C13–H15_Å": 1.14, "bonded": "Sc to 4 Sc and 1 Si; C to 1 Sc (×2); C to 2 Sc; H to 1 Sc"}, "top": {"eV_against_the_top_on_the_structures_mesh": 0.0, "parting_Sc1–C7_Å": 4.11, "forming_C13–H15_Å": 1.15, "bonded": "Sc to 4 Sc and 1 Si; C to 1 Sc (×2); H to 1 Sc"}, "after": {"eV_against_the_top_on_the_structures_mesh": -0.51, "parting_Sc1–C7_Å": 4.49, "forming_C13–H15_Å": 1.17, "bonded": "Sc to 4 Sc and 1 Si; C to 1 Sc (×5)"}}, "at_the_top": {"bonds_to_the_slab_Å": {"Sc1–Si(s)": [2.58], "Sc1–Sc(s)": [3.25, 3.27, 3.35, 3.37], "C13–Sc(s)": [2.65], "H15–Sc(s)": [2.22]}, "own_bonds_Å": {"C2–C6": 1.49, "C6–C7": 1.39, "C7–C9": 1.42, "C9–C11": 1.4, "C6–C13": 1.51, "C11–C13": 1.51, "C13–H15": 1.15}, "bader_charge_e": -0.38, "bader_charges_e": {"Sc1": 0.22, "C2": -0.03, "C6": -0.08, "C7": -0.05, "C9": -0.1, "C11": -0.23, "C13": -0.06}, "work_function_eV": {"clean": 2.93, "with_it": 3.0}, "d_band_centre_of_the_bonded_atoms_when_clean_eV": 1.38, "moment_of_the_cell_μB": 1.03, "largest_move_of_a_slab_atom_Å": 0.2, "wavenumbers_cm-1": "47i 56 76 80 85 88 128 184 201 226 262 322 376 512 593 617 741 786 820 827 862 916 962 967 1023 1031 1045 1154 1219 1242 1325 1348 1359 1409 1448 1458 1501 2338 2689 2836 2894 2930 3042 3071 3093", "structure_Å": "Sc1 0.00 0.00 2.06; C2 -5.06 -3.50 2.86; H3 -5.68 -4.00 2.07; H4 -5.58 -3.79 3.80; H5 -5.17 -2.40 2.78; C6 -3.63 -3.91 2.81; C7 -2.52 -3.11 2.97; H8 -2.54 -2.03 3.08; C9 -1.34 -3.89 2.82; H10 -0.32 -3.52 2.95; C11 -1.68 -5.23 2.58; H12 -1.00 -6.08 2.70; C13 -3.17 -5.34 2.70; H14 -3.47 -5.96 3.58; H15 -3.71 -5.92 1.87; Si(s) -0.04 -0.09 -0.51; Sc(s) -0.27 2.55 0.06; Sc(s) 2.60 -0.09 0.07; Sc(s) -2.68 -0.06 0.06; Sc(s) 0.16 -2.73 0.09; Sc(s) -2.33 -5.44 0.20"}}, "run_times": ["a search for a fragment's poses with the learned potential PET-MAD (78 atoms): 1,142 s on 16 vCPUs (Intel Xeon).", "a search for a step's saddles with the learned potential PET-MAD (79 atoms): 3,505 s on 16 vCPUs (Intel Xeon).", "rev-vdW-DF2 search for a saddle and its ends in our DFT code, with the learned potential PET-MAD choosing the steps, 2 runs (79 atoms): 1,079 to 6,128 s each on 16 vCPUs (AMD EPYC).", "rev-vdW-DF2 relaxation of a slab in our DFT code (64 atoms): 66 s on 16 vCPUs (Intel Xeon).", "rev-vdW-DF2 single point on a slab in our DFT code, with a search for lower electronic states, 3 runs (64 to 79 atoms): 26 to 665 s each on 16 vCPUs (AMD EPYC, Intel Xeon).", "r²SCAN+rVV10 single point on a slab in our DFT code, with a search for lower electronic states, 2 runs (64 to 79 atoms): 99 to 480 s each on 16 vCPUs (AMD EPYC).", "optB88-vdW single point on a slab in our DFT code, with a search for lower electronic states, 2 runs (64 to 79 atoms): 34 to 413 s each on 16 vCPUs (AMD EPYC).", "RPBE single point on a slab in our DFT code, with a search for lower electronic states, 2 runs (64 to 79 atoms): 48 to 490 s each on 16 vCPUs (AMD EPYC, Intel Xeon).", "searches for saddles and their ends with a learned potential, and not DFT (79 atoms): 18 s on one shared H100.", "rev-vdW-DF2 force constants of an adsorbate by finite differences in our DFT code, 3 runs (79 atoms): 702 to 1,320 s each on 16 vCPUs (AMD EPYC, Intel Xeon)."]}